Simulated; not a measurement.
{"formula": "PbMgIn2Br6", "space_group": "R3", "property": "spin–orbit splittings at the band edges", "method": {"name": "r²SCAN with spin–orbit coupling", "program": "dft", "known_error": "In our tests on 11 semiconductors with no atom heavier than tellurium, r²SCAN's split-off energies were typically 5% under the measured ones (in Carrier and Wei, arXiv:cond-mat/0403409), while its gaps are usually too narrow, and its spin splittings have had only one test against measurement (Sakano et al., arXiv:1205.3005)."}, "notes": ["The bands, and so the gap, were made self-consistent with spin–orbit coupling, with no atom moved.", "Coordinates of k are in the reciprocal axes of the conventional cell.", "The remaining notes are on the crystal's structure and ground state.", "Without spin–orbit coupling, the gap in r²SCAN+rVV10 of a halide of Tl or Pb is typically about 10% too narrow.", "With spin–orbit coupling a gap in r²SCAN+rVV10 is usually too narrow, so it needn't be nearer the real one than the gap without."], "values": {"r²SCAN_gap_without_the_coupling_eV": 3.1, "r²SCAN_gap_with_the_coupling_eV": 2.65, "valence_top_at": "zone-boundary point k = (0, 0, 1.5)", "conduction_bottom_at": "near k = (0, 0, 0.13)", "valence_spin_splitting_meV": 0, "valence_spin_splitting_coefficient_α_eV_Å": "under 0.05", "conduction_spin_splitting_meV": 14, "conduction_spin_splitting_coefficient_α_eV_Å": 0.16}, "structure": {"cell": {"a": 7.846, "c": 18.437}, "sites": [["Pb", "3a", 0, 0, 0], ["Mg", "3a", 0, 0, 0.4986], ["In", "3a", 0, 0, 0.2717], ["In", "3a", 0, 0, 0.7713], ["Br", "9b", 0.017, 0.424, 0.2408], ["Br", "9b", 0.094, 0.7242, 0.0771]], "relaxed_in": "r²SCAN+rVV10", "starting_structure": "a calculated one from the Alexandria database"}, "ground_state": {"method": "r²SCAN+rVV10", "program": "dft", "energy_above_hull_meV_per_atom": 67, "magnetic_order": "none"}, "notes_on_the_results": {"notes": ["Without the coupling, neither edge is a threefold level that lies clear of the other bands, so no split-off energy is given.", "Spins at the valence edge: the band's two branches lie within 1 meV of each other. Near the zone-boundary point k = (0, 0, 1.5) they have no splitting that is linear in k, or one with a coefficient under 0.05 eV Å. The fit gives about 0.024, which is too small to be resolved here.", "Spins at the conduction edge: the band's two branches lie 14 meV apart. The edge lies 0.043 Å⁻¹ from Γ, where time reversal makes them meet, and 2.8 meV lower than the band there. Near Γ they part by 2αk, with a linear coefficient α of 0.16 eV Å along [0 0 1] and 0.11 across it. The spins mix Rashba's pattern with a radial one. Their component along any one axis makes up at most 50% of their squared length, with each direction of k weighted by its splitting squared. Rashba's pattern makes up 84% of the spins' squared length, with the same weights."]}, "run_times": {"this_property": ["r²SCAN single point, 2 runs (10 atoms): 7 s (3×3×3 k-mesh) and 19 s (5×5×5 k-mesh) on 4 vCPUs (Intel Xeon).", "r²SCAN single point with band energies, 2 runs (10 atoms, 3×3×3 k-mesh): 13 s (bands at 25 k-points) and 25 s (bands at 48 k-points) on 4 vCPUs (Intel Xeon).", "r²SCAN+SOC single point with band energies (10 atoms, 3×3×3 k-mesh, with a search for the band edges over many further k-points): 44 s on 16 vCPUs (Intel Xeon).", "Together these used 16 vCPU-minutes."]}}